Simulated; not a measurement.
{"formula": "Li2O2", "space_group": "P6_3/mmc", "property": "Raman spectrum", "method": {"name": "harmonic modes at Γ, from force constants, Born charges and Raman tensors by perturbation theory in r²SCAN, with Placzek's formula for a powder's areas at 532 nm and 300 K, off resonance", "program": "The DFT code, with our own scripts for the modes, their symmetries and their areas", "known_error": "In our tests on 40 insulators, half of 110 measured Raman lines were met within 1.4%, and nine in ten within 7%; the line of largest area was the one that is measured strongest in 8 of 10 crystals (whose spectra we took from memory), and no efficiency was set against a measured one."}, "notes": ["Strongest means of largest area. Widths aren't calculated, and a narrow line may stand taller.", "The remaining notes are on the crystal's structure and ground state.", "The gap in r²SCAN is typically 20 to 30% too narrow, by our tests."], "caution": "Some of these results are doubtful; see the notes after them.", "values": {"lines_allowed_by_symmetry": 4, "strongest_line_cm-1": 835, "strongest_line_percent_of_area": 80, "strongest_line_efficiency_1e-9_per_cm_per_sr": 1000, "total_efficiency_1e-9_per_cm_per_sr": 1300, "lines": [{"frequency_cm-1": 136, "symmetry": "E2g", "area_percent_of_strongest": 3, "kinetic_energy_and_motion": "O 83%, Li 17%; shifts O₂ groups"}, {"frequency_cm-1": 275, "symmetry": "E1g", "area_percent_of_strongest": 21, "kinetic_energy_and_motion": "O 100%; turns O₂ groups"}, {"frequency_cm-1": 835, "symmetry": "A1g", "area_percent_of_strongest": 100, "kinetic_energy_and_motion": "O 100%; stretches O–O"}], "other_lines_cm-1": [525], "optical_modes_by_where_symmetry_allows_them": {"Raman": "A1g + E1g + 2E2g", "infrared": "2A2u + 2E1u", "neither Raman nor infrared": "2B1g + 2B2u + 2E2u"}, "mean_electronic_permittivity": 2.88}, "structure": {"cell": {"a": 3.112, "c": 7.595}, "sites": [["Li", "2a", 0, 0, 0], ["Li", "2c", "1/3", "2/3", 0.25], ["O", "4f", "1/3", "2/3", 0.6494]], "relaxed_in": "r²SCAN", "starting_structure": "a calculated one from the Materials Project"}, "measured": ["The measured highest Raman-active phonon that isn't an LO mode is 790 cm⁻¹, by Raman scattering (quoted by Tian et al., arXiv:1901.06784, 2019).", "A measured frequency includes anharmonicity, which a harmonic one leaves out, and a mode that the measurement doesn't see can lie higher."], "ground_state": {"method": "r²SCAN", "program": "dft", "energy_above_hull_meV_per_atom": 0, "magnetic_order": "none"}, "notes_on_the_results": {"notes": ["Of the 4 lines, 3 are described in full. What is described has about 99% of the area, and takes in every line that has 3% of the strongest one's area or more.", "With a least direct gap of only 2.84 eV in r²SCAN, the Raman strengths are rough, and in our test a gap of 1.2 eV gave ZnO the wrong strongest line. They grow fast as a gap narrows, so any error in the gap shows in them, and a laser of 2.33 eV that is near the real gap, or above it, gives other strengths, by resonance.", "A separate calculation of its harmonic spectrum, by frozen waves, found no imaginary mode at its own wavevectors."]}, "run_times": {"this_property": ["r²SCAN DFPT Γ-point phonons, permittivity and Born charges with their ground state (8 atoms, 324 k-points, 400-point k-mesh for the field's response in a reduced basis): 61 s on 16 vCPUs (Intel Xeon).", "r²SCAN DFPT Raman tensors and χ⁽²⁾ with their ground state (8 atoms, 192 k-points, 400-point k-mesh for the field's response in a reduced basis): 67 s on 16 vCPUs (AMD EPYC).", "Together these used 34 vCPU-minutes."]}}